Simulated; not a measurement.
{"material": "KTaO₃/Ba₀.₅Ca₀.₅HfO₃ on Ba₀.₅Ca₀.₅HfO₃(001)", "family": "junctions of perovskite oxides", "design": {"substrate": "Ba0.5Ca0.5HfO3", "face": "001", "first": "KTaO3", "second": "Ba0.5Ca0.5HfO3"}, "junction": "KTaO₃/Ba₀.₅Ca₀.₅HfO₃ on Ba₀.₅Ca₀.₅HfO₃(001)", "structure": "perovskite", "substrate": "Ba₀.₅Ca₀.₅HfO₃", "face": "(001)", "method": {"program": "dft", "version": "0.2.0 for most permittivities and relaxations of superlattices", "settings": "PAW at 520 eV. Each layer is relaxed in r²SCAN as a strained bulk crystal. Its band edges are those of a dielectric-dependent hybrid, which is PBE0 with its share of exact exchange set once to the inverse of the layer's electronic permittivity in r²SCAN. r²SCAN adds the shifts from a finer k-mesh and from spin–orbit coupling. The potentials at the atoms of an r²SCAN superlattice line up the two layers, whose middles are held while the interfaces relax, and the barriers are the mean of its two interfaces'."}, "check_against_measurements": {"summary": "The barrier for holes was compared with five measured junctions (Schafranek et al., 2011; Treske et al., 2015; Baniecki et al., 2017; Kim et al., 2019; Hoffmann et al., 2026), which are too few for a verdict. Two of the five are photoemission values that their authors think 0.3 and 0.4 eV too small, and two more junctions were left out since laboratories disagree. Its mean error was 0.58 eV in a value, more than the measured values' mean size of 0.34 eV, and 0.43 eV in a change between two junctions, which beats predicting no change (0.73 eV) only through one of the five. Two barriers calculated as 1.1 eV were measured as 0.16 and 0.30 eV, and one calculated as −0.54 eV as 0.15 eV. HSE06, which hadn't been chosen beforehand, did better on the same five, with 0.37 eV in a value and 0.16 eV in a change. The barrier for electrons did worse than predicting no change, with a mean error of 1.2 eV on six junctions, whose values were derived from valence offsets and gaps, or from tunnelling fits that their authors call underestimates (Kim et al., 2017 and 2019; Cho et al., 2021). Alloys and the gaps are unchecked.", "properties": {"barrier for holes": {"bar": "missed, with too few cases, an error in a change of 0.43 eV, against a bar of 0.35 and 0.73 for predicting no change, and an error in a value of 0.58 eV, against a bar of 0.17", "least_change_taken_as_resolved": "0.75 eV"}}, "failed": {"barrier for electrons": "an error in a change of 0.83 eV, against a bar of 0.13 and 0.27 for predicting no change"}}, "warnings": "An alloy is one small ordered cell, the interfaces are undoped, and the atoms don't vibrate. Whether a layer could be grown, or would relax its strain, separate or take another structure, is untested. Each bulk layer keeps a centre of inversion, so a ferroelectric is calculated unpolarised. The superlattice's free planes can polarise. In five junctions with a titanate, barring their moves in the plane changed the r²SCAN line-up by up to 0.05 eV. Relaxed in the DFT code's r²SCAN, eleven alloys' lattice constants lay from 0.1% below to 0.8% above the interpolated ones, so an alloy's strains can be out by that much. Two B cations in equal amounts are in rock-salt order, whose gap may be far from a random alloy's. The layers share an AO plane at one interface and a BO₂ plane at the other, and the barriers are the mean of the two. Those planes leave no charge even where the cations' valences differ, so any electron gas is left out.", "definitions": "The barrier for electrons is the second layer's conduction edge less the first's, and that for holes is the first's valence edge less the second's. Of the four methods, the last is the result, and the only one that the check against measurements speaks of. The substrate only sets the lattice in the plane. Strain is positive under tension, against a lattice that in an alloy is interpolated linearly between calculated ones.", "barriers_from_the_first_layer_into_the_second_eV": {"r²SCAN": {"electrons": 1.769, "holes": 0.232}, "HSE06": {"electrons": 1.823, "holes": 0.278}, "dielectric-dependent hybrid": {"electrons": 1.925, "holes": 0.479}, "that hybrid with spin–orbit coupling": {"electrons": 2.032, "holes": 0.436}}, "calculated_alignment": "straddling (type I)", "layers": [{"material": "KTaO₃", "is_an_ordered_model_of_an_alloy": false, "strains_along_the_cell_vectors_in_the_plane_percent": [2.32, 2.32], "principal_strains_in_the_plane_percent": [2.32, 2.32], "strain_along_the_growth_percent": -0.78, "mean_bonds_A": {"Ta–O": 2.021}, "mean_B_O_B_angles_degrees": {"in the plane": 180.0, "across the plane": 180.0}, "electronic_permittivity_r2scan": 4.99, "share_of_exact_exchange": 0.201, "orbitals_of_the_edges_r2scan": {"valence": {"O 2p": 1.0}, "conduction": {"Ta 5d": 1.0}}, "gap_eV": {"r²SCAN": 2.458, "HSE06": 3.399, "dielectric-dependent hybrid": 3.718, "that hybrid with spin–orbit coupling": 3.584}, "structure_before_relaxing_A": {"symbols": ["O", "O", "O", "O", "O", "O", "O", "O", "O", "O", "O", "O", "Ta", "Ta", "Ta", "Ta", "K", "K", "K", "K"], "cell": [[5.774, 0.0, 0.0], [0.0, 5.774, 0.0], [0.0, 0.0, 7.870872]], "positions": [[1.29915, 1.58785, -0.196782], [4.18615, 1.29915, 0.196782], [1.58785, 4.47485, -0.196782], [4.47485, 4.18615, 0.196782], [0.288685, 0.0, 1.967718], [2.598315, 2.887, 1.967718], [1.29915, 1.58785, 4.132218], [4.18615, 1.29915, 3.738654], [1.58785, 4.47485, 4.132218], [4.47485, 4.18615, 3.738654], [-0.288685, 0.0, 5.903154], [3.175685, 2.887, 5.903154], [0.0, 0.0, 0.0], [2.887, 2.887, 0.0], [0.0, 0.0, 3.935436], [2.887, 2.887, 3.935436], [2.887, 0.0, 1.967718], [0.0, 2.887, 1.967718], [2.887, 0.0, 5.903154], [0.0, 2.887, 5.903154]]}, "structure_after_relaxing_A": {"symbols": ["O", "O", "O", "O", "O", "O", "O", "O", "O", "O", "O", "O", "Ta", "Ta", "Ta", "Ta", "K", "K", "K", "K"], "cell": [[5.774, 0.0, 0.0], [0.0, 5.774, 0.0], [0.0, 0.0, 7.917767]], "positions": [[1.443508, 1.443492, 7.917791], [4.330508, 1.443508, -2.4e-05], [1.443492, 4.330492, 7.917791], [4.330492, 4.330508, -2.4e-05], [-2.4e-05, -6e-06, 1.979442], [2.887024, 2.886994, 1.979442], [1.443508, 1.443492, 3.95886], [4.330508, 1.443508, 3.958907], [1.443492, 4.330492, 3.95886], [4.330492, 4.330508, 3.958907], [5.774024, 6e-06, 5.938325], [2.886976, 2.887006, 5.938325], [-0.0, -0.0, 0.0], [2.887, 2.887, 0.0], [-0.0, -0.0, 3.958884], [2.887, 2.887, 3.958884], [2.887, -1.5e-05, 1.979442], [0.0, 2.886985, 1.979442], [2.887, 1.5e-05, 5.938325], [-0.0, 2.887015, 5.938325]]}}, {"material": "Ba₀.₅Ca₀.₅HfO₃", "is_an_ordered_model_of_an_alloy": true, "strains_along_the_cell_vectors_in_the_plane_percent": [0.0, 0.0], "principal_strains_in_the_plane_percent": [-0.0, -0.0], "strain_along_the_growth_percent": 0.75, "mean_bonds_A": {"Hf–O": 2.088}, "mean_B_O_B_angles_degrees": {"in the plane": 158.1, "across the plane": 157.0}, "electronic_permittivity_r2scan": 4.23, "share_of_exact_exchange": 0.237, "orbitals_of_the_edges_r2scan": {"valence": {"O 2p": 0.974, "Hf 4f": 0.007, "Ba 5p": 0.014}, "conduction": {"O 2p": 0.031, "Hf 5d": 0.968}}, "gap_eV": {"r²SCAN": 4.459, "HSE06": 5.499, "dielectric-dependent hybrid": 6.123, "that hybrid with spin–orbit coupling": 6.051}, "structure_before_relaxing_A": {"symbols": ["O", "O", "O", "O", "O", "O", "O", "O", "O", "O", "O", "O", "Hf", "Hf", "Hf", "Hf", "Ba", "Ca", "Ba", "Ca"], "cell": [[5.774, 0.0, 0.0], [0.0, 5.774, 0.0], [0.0, 0.0, 8.166]], "positions": [[1.29915, 1.58785, -0.204142], [4.18615, 1.29915, 0.204142], [1.58785, 4.47485, -0.204142], [4.47485, 4.18615, 0.204142], [0.288712, 0.0, 2.0415], [2.598288, 2.887, 2.0415], [1.29915, 1.58785, 4.287142], [4.18615, 1.29915, 3.878858], [1.58785, 4.47485, 4.287142], [4.47485, 4.18615, 3.878858], [-0.288712, 0.0, 6.1245], [3.175712, 2.887, 6.1245], [0.0, 0.0, 0.0], [2.887, 2.887, 0.0], [0.0, 0.0, 4.083], [2.887, 2.887, 4.083], [2.887, 0.0, 2.0415], [0.0, 2.887, 2.0415], [2.887, 0.0, 6.1245], [0.0, 2.887, 6.1245]]}, "structure_after_relaxing_A": {"symbols": ["O", "O", "O", "O", "O", "O", "O", "O", "O", "O", "O", "O", "Hf", "Hf", "Hf", "Hf", "Ba", "Ca", "Ba", "Ca"], "cell": [[5.774, 0.0, 0.0], [0.0, 5.774, 0.0], [0.0, 0.0, 8.227497]], "positions": [[1.201723, 1.685291, 7.836983], [4.137501, 1.250491, 0.001253], [1.636499, 4.523509, 8.226244], [4.572277, 4.088709, 0.390513], [0.187644, 0.374067, 2.056874], [2.511681, 2.701006, 2.056874], [1.201723, 1.685291, 4.504261], [4.137501, 1.250491, 4.112495], [1.636499, 4.523509, 4.115001], [4.572277, 4.088709, 3.723235], [5.586356, -0.374067, 6.170622], [3.262319, 3.072994, 6.170622], [0.0, 0.0, -0.0], [2.887, 2.887, -0.0], [0.0, 0.0, 4.113748], [2.887, 2.887, 4.113748], [2.944923, -0.058482, 2.056874], [0.084972, 2.801061, 2.056874], [2.829077, 0.058482, 6.170622], [-0.084972, 2.972939, 6.170622]]}}], "superlattice": {"thicknesses_A": {"Ba₀.₅Ca₀.₅HfO₃": 22.6, "KTaO₃": 25.7}, "atoms_held": [1, 3, 6, 8, 11, 14, 17, 20, 23, 26, 29, 31, 34, 36, 39, 42, 45, 48, 51, 53, 56, 59, 63, 66, 70, 73, 76, 79, 82, 85, 89, 92, 95, 98, 102, 105, 108, 111, 115, 118], "structure_before_relaxing_A": {"symbols": ["O", "O", "O", "O", "O", "O", "O", "O", "O", "O", "O", "O", "O", "O", "O", "O", "O", "O", "O", "O", "O", "O", "O", "O", "O", "O", "O", "O", "O", "O", "O", "O", "O", "Hf", "Hf", "Hf", "Hf", "Hf", "Hf", "Hf", "Hf", "Hf", "Hf", "Hf", "Ba", "Ba", "Ba", "Ca", "Ca", "Ca", "Ba", "Ba", "Ca", "Ca", "Ca", "O", "O", "O", "O", "O", "O", "O", "O", "O", "O", "O", "O", "O", "O", "O", "O", "O", "O", "O", "O", "O", "O", "O", "O", "O", "O", "O", "O", "O", "O", "O", "O", "O", "O", "O", "O", "O", "O", "O", "Ta", "Ta", "Ta", "Ta", "Ta", "Ta", "Ta", "Ta", "Ta", "Ta", "Ta", "Ta", "Ta", "K", "K", "K", "K", "K", "K", "K", "K", "K", "K", "K", "K", "K"], "cell": [[5.774, 0.0, 0.0], [0.0, 5.774, 0.0], [0.0, 0.0, 48.35836]], "positions": [[1.201723, 1.685291, 47.967846], [1.201723, 1.685291, 7.836983], [1.201723, 1.685291, 16.06448], [4.137501, 1.250491, 8.22875], [4.137501, 1.250491, 16.456247], [1.636499, 4.523509, 48.357107], [1.636499, 4.523509, 8.226244], [1.636499, 4.523509, 16.453741], [4.572277, 4.088709, 8.61801], [4.572277, 4.088709, 16.845507], [0.187644, 0.374067, 2.056874], [0.187644, 0.374067, 10.284371], [0.187644, 0.374067, 18.511868], [2.511681, 2.701006, 2.056874], [2.511681, 2.701006, 10.284371], [2.511681, 2.701006, 18.511868], [1.201723, 1.685291, 4.504261], [1.201723, 1.685291, 12.731758], [1.201723, 1.685291, 20.959255], [4.137501, 1.250491, 4.112495], [4.137501, 1.250491, 12.339992], [4.137501, 1.250491, 20.567489], [1.636499, 4.523509, 4.115001], [1.636499, 4.523509, 12.342498], [1.636499, 4.523509, 20.569995], [4.572277, 4.088709, 3.723235], [4.572277, 4.088709, 11.950732], [4.572277, 4.088709, 20.178229], [5.586356, 5.399933, 6.170622], [5.586356, 5.399933, 14.398119], [3.262319, 3.072994, 6.170622], [3.262319, 3.072994, 14.398119], [3.262319, 3.072994, 22.625616], [0.0, 0.0, 0.0], [0.0, 0.0, 8.227497], [0.0, 0.0, 16.454994], [2.887, 2.887, 8.227497], [2.887, 2.887, 16.454994], [0.0, 0.0, 4.113748], [0.0, 0.0, 12.341245], [0.0, 0.0, 20.568742], [2.887, 2.887, 4.113748], [2.887, 2.887, 12.341245], [2.887, 2.887, 20.568742], [2.944923, 5.715518, 2.056874], [2.944923, 5.715518, 10.284371], [2.944923, 5.715518, 18.511868], [0.084972, 2.801061, 2.056874], [0.084972, 2.801061, 10.284371], [0.084972, 2.801061, 18.511868], [2.829077, 0.058482, 6.170622], [2.829077, 0.058482, 14.398119], [5.689028, 2.972939, 6.170622], [5.689028, 2.972939, 14.398119], [5.689028, 2.972939, 22.625616], [1.443508, 1.443492, 24.605082], [1.443508, 1.443492, 32.522849], [1.443508, 1.443492, 40.440616], [4.330508, 1.443508, 24.605034], [4.330508, 1.443508, 32.522801], [4.330508, 1.443508, 40.440568], [4.330508, 1.443508, 48.358335], [1.443492, 4.330492, 24.605082], [1.443492, 4.330492, 32.522849], [1.443492, 4.330492, 40.440616], [4.330492, 4.330508, 24.605034], [4.330492, 4.330508, 32.522801], [4.330492, 4.330508, 40.440568], [4.330492, 4.330508, 48.358335], [5.773976, 5.773994, 26.5845], [5.773976, 5.773994, 34.502267], [5.773976, 5.773994, 42.420034], [2.887024, 2.886994, 26.5845], [2.887024, 2.886994, 34.502267], [2.887024, 2.886994, 42.420034], [1.443508, 1.443492, 28.563918], [1.443508, 1.443492, 36.481685], [1.443508, 1.443492, 44.399452], [4.330508, 1.443508, 28.563965], [4.330508, 1.443508, 36.481732], [4.330508, 1.443508, 44.399499], [1.443492, 4.330492, 28.563918], [1.443492, 4.330492, 36.481685], [1.443492, 4.330492, 44.399452], [4.330492, 4.330508, 28.563965], [4.330492, 4.330508, 36.481732], [4.330492, 4.330508, 44.399499], [2.4e-05, 6e-06, 22.625616], [2.4e-05, 6e-06, 30.543383], [2.4e-05, 6e-06, 38.46115], [2.4e-05, 6e-06, 46.378917], [2.886976, 2.887006, 30.543383], [2.886976, 2.887006, 38.46115], [2.886976, 2.887006, 46.378917], [0.0, 0.0, 24.605058], [0.0, 0.0, 32.522825], [0.0, 0.0, 40.440592], [2.887, 2.887, 24.605058], [2.887, 2.887, 32.522825], [2.887, 2.887, 40.440592], [2.887, 2.887, -0.0], [0.0, 0.0, 28.563942], [0.0, 0.0, 36.481709], [0.0, 0.0, 44.399476], [2.887, 2.887, 28.563942], [2.887, 2.887, 36.481709], [2.887, 2.887, 44.399476], [2.887, 5.773985, 26.5845], [2.887, 5.773985, 34.502267], [2.887, 5.773985, 42.420034], [0.0, 2.886985, 26.5845], [0.0, 2.886985, 34.502267], [0.0, 2.886985, 42.420034], [2.887, 1.5e-05, 22.625616], [2.887, 1.5e-05, 30.543383], [2.887, 1.5e-05, 38.46115], [2.887, 1.5e-05, 46.378917], [0.0, 2.887015, 30.543383], [0.0, 2.887015, 38.46115], [0.0, 2.887015, 46.378917]]}, "structure_after_relaxing_A": {"symbols": ["O", "O", "O", "O", "O", "O", "O", "O", "O", "O", "O", "O", "O", "O", "O", "O", "O", "O", "O", "O", "O", "O", "O", "O", "O", "O", "O", "O", "O", "O", "O", "O", "O", "Hf", "Hf", "Hf", "Hf", "Hf", "Hf", "Hf", "Hf", "Hf", "Hf", "Hf", "Ba", "Ba", "Ba", "Ca", "Ca", "Ca", "Ba", "Ba", "Ca", "Ca", "Ca", "O", "O", "O", "O", "O", "O", "O", "O", "O", "O", "O", "O", "O", "O", "O", "O", "O", "O", "O", "O", "O", "O", "O", "O", "O", "O", "O", "O", "O", "O", "O", "O", "O", "O", "O", "O", "O", "O", "O", "Ta", "Ta", "Ta", "Ta", "Ta", "Ta", "Ta", "Ta", "Ta", "Ta", "Ta", "Ta", "Ta", "K", "K", "K", "K", "K", "K", "K", "K", "K", "K", "K", "K", "K"], "cell": [[5.774, 0.0, 0.0], [0.0, 5.774, 0.0], [0.0, 0.0, 48.35836]], "positions": [[1.493942, 1.462031, 48.306792], [1.201723, 1.685291, 7.836983], [1.203216, 1.686914, 16.067634], [4.137501, 1.250491, 8.22875], [4.128046, 1.248953, 16.452917], [1.442334, 4.265879, 48.495879], [1.636499, 4.523509, 8.226244], [1.64033, 4.534999, 16.467471], [4.572277, 4.088709, 8.61801], [4.571129, 4.092979, 16.872883], [0.14247, 0.314733, 2.071642], [0.187644, 0.374067, 10.284371], [0.157624, 0.385101, 18.527537], [2.619194, 2.75299, 2.036089], [2.511681, 2.701006, 10.284371], [2.522897, 2.708115, 18.528967], [1.208787, 1.68396, 4.452493], [1.201723, 1.685291, 12.731758], [1.112082, 1.773363, 20.915447], [4.126971, 1.221494, 4.119166], [4.137501, 1.250491, 12.339992], [4.128028, 1.305872, 20.599803], [1.66679, 4.530608, 4.113988], [1.636499, 4.523509, 12.342498], [1.591427, 4.54002, 20.536882], [4.61569, 4.045634, 3.73243], [4.572277, 4.088709, 11.950732], [4.554195, 4.104949, 20.326911], [5.592848, 5.394783, 6.171406], [5.586356, 5.399933, 14.398119], [3.265855, 3.069251, 6.165769], [3.262319, 3.072994, 14.398119], [3.139686, 3.019779, 22.676098], [0.003309, -0.0219, 0.020267], [0.0, 0.0, 8.227497], [-0.003508, 0.007044, 16.462747], [2.887, 2.887, 8.227497], [2.884725, 2.891754, 16.462412], [-0.004246, -0.02107, 4.115974], [0.0, 0.0, 12.341245], [-0.007771, 0.050025, 20.579879], [2.907599, 2.889881, 4.11747], [2.887, 2.887, 12.341245], [2.818713, 2.890927, 20.581588], [2.908707, 5.740425, 2.038611], [2.944923, 5.715518, 10.284371], [2.945344, 5.724552, 18.544948], [0.084675, 2.759307, 1.992199], [0.084972, 2.801061, 10.284371], [0.068753, 2.825349, 18.597312], [2.826019, 0.060868, 6.172453], [2.829077, 0.058482, 14.398119], [5.694285, 2.968745, 6.150857], [5.689028, 2.972939, 14.398119], [5.537863, 3.026019, 22.459839], [1.448182, 1.481041, 24.461384], [1.443508, 1.443492, 32.522849], [1.465117, 1.469136, 40.433792], [4.395939, 1.447886, 24.53086], [4.330508, 1.443508, 32.522801], [4.349646, 1.423598, 40.441131], [4.31844, 1.515167, 48.498232], [1.441392, 4.281981, 24.579035], [1.443492, 4.330492, 32.522849], [1.465448, 4.307772, 40.438256], [4.347455, 4.347034, 24.703322], [4.330492, 4.330508, 32.522801], [4.350121, 4.354131, 40.445864], [4.31861, 4.26267, 48.627337], [5.845312, 5.801112, 26.57849], [5.773976, 5.773994, 34.502267], [5.820693, 5.785872, 42.408309], [2.905583, 2.833422, 26.567041], [2.887024, 2.886994, 34.502267], [2.906187, 2.882565, 42.421847], [1.469846, 1.459882, 28.575575], [1.443508, 1.443492, 36.481685], [1.462564, 1.478306, 44.421867], [4.35572, 1.412192, 28.558053], [4.330508, 1.443508, 36.481732], [4.336245, 1.427527, 44.392345], [1.472716, 4.297378, 28.548694], [1.443492, 4.330492, 36.481685], [1.458093, 4.307304, 44.393464], [4.357425, 4.348831, 28.534607], [4.330492, 4.330508, 36.481732], [4.334398, 4.35463, 44.361371], [-0.07589, -0.269417, 22.66187], [0.0197, -0.009917, 30.537239], [2.4e-05, 6e-06, 38.46115], [-0.02173, -0.031634, 46.332734], [2.912931, 2.888133, 30.536574], [2.886976, 2.887006, 38.46115], [2.939479, 2.946421, 46.399133], [-0.148383, -0.012432, 24.587014], [0.0, 0.0, 32.522825], [-0.147379, 0.002334, 40.445749], [2.746519, 2.897611, 24.580356], [2.887, 2.887, 32.522825], [2.740145, 2.888071, 40.439473], [2.867934, 2.85129, 0.011829], [-0.141169, -0.004243, 28.55246], [0.0, 0.0, 36.481709], [-0.164431, -0.000405, 44.397578], [2.743309, 2.876222, 28.554912], [2.887, 2.887, 36.481709], [2.737885, 2.895054, 44.388477], [2.808143, 5.772068, 26.58058], [2.887, 5.773985, 34.502267], [2.797686, 5.779236, 42.413831], [-0.074054, 2.875284, 26.586742], [0.0, 2.886985, 34.502267], [-0.082492, 2.887737, 42.414367], [2.808056, 0.029624, 22.612814], [2.850727, -0.005483, 30.551046], [2.887, 1.5e-05, 38.46115], [2.828376, -0.004849, 46.355325], [-0.037869, 2.884876, 30.550671], [0.0, 2.887015, 38.46115], [-0.048307, 2.878794, 46.373946]]}}, "run_times": ["r²SCAN relaxation of a strained layer in the DFT code, 4 runs (20 atoms): 28 to 66 s each on 16 vCPUs (AMD EPYC, Intel Xeon).", "r²SCAN bands and permittivity of a strained layer in the DFT code, 2 runs (20 atoms): 68 to 170 s each on 16 vCPUs (AMD EPYC, Intel Xeon).", "r²SCAN, HSE06, dielectric-dependent hybrid and spin–orbit levels of a strained layer in the DFT code, 2 runs (20 atoms): 91 to 476 s each on 16 vCPUs (AMD EPYC, Intel Xeon).", "r²SCAN relaxation of the superlattice (120 atoms): 565 s on 16 vCPUs (Intel Xeon)."]}